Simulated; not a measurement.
{"formula": "Ni3Ge", "space_group": "I4/mmm", "property": "surface energy and work function", "of": {"face": "(1 0 1)", "termination": "half a plane of Ni, with Ni at 0.80 Å and Ge at 1.59 Å beneath it as cut"}, "method": {"name": "r²SCAN on a slab", "program": "dft", "known_error": "In our r²SCAN tests, work functions were 0.2 eV too low on average and up to 0.7 (37 faces of 16 crystals), and five elements' mean surface energies within 21% of measurement; compounds' are untested."}, "notes": ["The slab has no spin, so any moment that Ni would take up at the face is left out.", "The surface stress is rough: in our test on one face of a metal, it went from 0.8 to 1.9 N/m with the mesh and the thickness.", "The cut leaves half of one plane on each side, and a face that ends in a whole plane can have very different values.", "The cut breaks 43.3 Ni–Ni (2.48 to 2.55 Å) and 28.9 Ni–Ge (2.48 to 2.55 Å) bonds per nm², for the two new faces together.", "The slab is bare and stoichiometric. A learned potential (PET-OMat) chose its cut and starting positions, from which r²SCAN relaxed it. A reconstruction may have been missed, and no other thickness was tried."], "structure": {"cell": {"a": 3.609, "c": 6.781}, "sites": [["Ni", "2a", 0, 0, 0], ["Ni", "4d", 0, 0.5, 0.25], ["Ge", "2b", 0, 0, 0.5]], "relaxed_in": "r²SCAN", "starting_structure": "a calculated one from the Open Quantum Materials Database", "slab": {"atoms": 40, "thickness_A": 15.9, "surface_cell": {"a": 4.24, "b": 6.64, "gamma": 100.2}}}, "values": {"surface_energy_J_per_m2": 2.14, "work_function_eV": 4.44, "tensile_surface_stress_averaged_over_directions_N_per_m": 1.7, "outer_atoms_move_out_from_slab_middle_A": {"Ni": -0.22}}, "ground_state": {"method": "r²SCAN", "program": "dft", "energy_above_hull_meV_per_atom": 44, "magnetic_order": "none"}, "notes_on_the_results": {"notes": ["Another cut of this face gives 2.21 J/m², as the mean of its two sides.", "Another cut of this face gives 2.1 J/m².", "The remaining notes are on the crystal's structure and ground state.", "The crystal lies 44 meV per atom above another structure of this formula, one from the Materials Project in space group Pm-3m."]}, "run_times": {"this_property": ["The learned potential PET-OMat, first guess at the structure, which DFT may not use (4 atoms): 7 s on 4 vCPUs (AMD EPYC).", "The learned potential PET-OMat, screening and relaxations of candidate slabs, 3 runs (at most 112 atoms): from 42 s (1 face) to 2.3 min (13 faces) on 16 vCPUs (AMD EPYC), summing to 3.7 min.", "r²SCAN relaxation in a fixed cell, 5 runs (cell with vacuum): from 42 s (20 atoms, 100 k-points, 4 steps) to 2.9 min (40 atoms, 54 k-points, 5 steps) on 16 vCPUs (Intel Xeon), summing to 6.8 min.", "r²SCAN single point, 6 runs: from 35 s (20 atoms, 225 k-points, cell with vacuum) to 3.2 min (40 atoms, 117 k-points, cell with vacuum) on 16 vCPUs (Intel Xeon), summing to 8.8 min.", "r²SCAN single point, 3 runs (4 atoms): from 32 s (4,500 k-points) to 55 s (4,576 k-points) on 4 vCPUs (Intel Xeon), summing to 2.0 min.", "Together these used 5.3 vCPU-hours.", "These runs were for 5 cuts of its faces together."]}}